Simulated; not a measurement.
{"formula": "TiFeCuGa", "space_group": "F-43m", "property": "orbital make-up of the electronic states", "method": {"name": "r²SCAN, with Löwdin's projections of the states", "program": "our DFT code", "known_error": "In our tests on 61 crystals, our DFT code and VASP agreed within 0.05 eV on a centre and 1 point on a share nine times in ten, but another choice of orbitals often changes a share by 10 to 60% of itself, and typically moves a centre by 0.1 eV, or by 0.3 for an early metal's d and 0.7 for a metal's p."}, "notes": ["Our DFT code projects the states on free atoms' orbitals, made orthogonal by Löwdin's method, and our own script averages over energy, so counts and shares are approximate.", "A shell's centre is the mean energy of the middle 80% of its filled states, over all its element's atoms, and its marks are the means around their 10% and 90% points. Its count includes its share of the bonds, so a formally empty shell has one too.", "Energies are from the Fermi level, and states are counted down to −12 eV, or −17 for Ti 3d, Ga 4s and Ga 4p. A shell may have gaps between its marks, so its centre is a mean and needn't be a level. Weight in a distant band can pull a mark far out, and the centre too.", "Densities of states are of both spins, and are converged to about 5%, except beside narrow peaks and in dips. Those at the Fermi level are averaged over about 0.1 eV, so beside a steep edge they take in its tail.", "The rest of the states lies in shells that aren't named, such as most elements' outer s, or in no orbital, as between the atoms. Most metals' empty p shells aren't projected on, so their neighbours' counts and shares take in part of that weight.", "The remaining notes are on the crystal's structure and ground state.", "r²SCAN puts the magnetic metals Cr, Fe and Co too low in energy beside many of their compounds, so one that has been made can seem unstable, most of all where that element is among its competing phases.", "r²SCAN can give a metal moments that are too large, or that the real one lacks, and can choose the wrong order."], "caution": "The crystal's structure or ground state is in some doubt; see the notes after the results.", "values": {"filled_shells": {"Ti 3d": {"electrons_per_atom": 3.0, "centre_eV": -1.9, "lower_mark_eV": -5.0, "upper_mark_eV": -0.3}, "Fe 3d": {"electrons_per_atom": 6.9, "centre_eV": -1.8, "lower_mark_eV": -3.7, "upper_mark_eV": -0.6}, "Cu 3d": {"electrons_per_atom": 9.6, "centre_eV": -3.79, "lower_mark_eV": -4.5, "upper_mark_eV": -2.6}, "Ga 4s": {"electrons_per_atom": 1.2, "centre_eV": -7.45, "lower_mark_eV": -9.1, "upper_mark_eV": -3.2}, "Ga 4p": {"electrons_per_atom": 2.9, "centre_eV": -3.38, "lower_mark_eV": -5.9, "upper_mark_eV": -1.0}}, "states_at_the_fermi_level_per_eV_per_atom": 0.57, "mean_states_per_eV_per_atom_in_ranges_from_the_fermi_level": {"−1.5 to 0 eV": 0.95, "−0.3 to 0 eV": 0.57, "0 to 0.3 eV": 0.45, "0 to 1.5 eV": 0.46}, "shares_at_the_fermi_level_percent": {"Ti 3d": 49, "Fe 3d": 21, "Ga 4p": 12, "Cu 3d": 9, "Ga 4s": 1, "the rest": 8}, "states_at_the_fermi_level_per_eV_per_atom_of_its_element": {"Ti 3d": 1.11, "Fe 3d": 0.48, "Cu 3d": 0.21, "Ga 4s": 0.013, "Ga 4p": 0.27}}, "structure": {"cell": {"a": 5.944}, "sites": [["Ti", "4a", 0, 0, 0], ["Fe", "4c", 0.25, 0.25, 0.25], ["Cu", "4d", 0.75, 0.75, 0.75], ["Ga", "4b", 0.5, 0.5, 0.5]], "relaxed_in": "r²SCAN", "starting_structure": "a calculated one from the Open Quantum Materials Database"}, "ground_state": {"method": "r²SCAN", "program": "our DFT code", "energy_above_hull_meV_per_atom": 64, "magnetic_order": "antiferromagnetic"}, "notes_on_the_results": {"notes": ["Within 1.5 eV of the Fermi level the density of states, per eV and atom and averaged over about 0.1 eV, is highest (1.40) at −0.80 eV. It stays above half of that from −2.68 to −0.38 eV, which reaches beyond those 1.5 eV. Within 1.5 eV of the Fermi level it is lowest (0.28) at +0.40 eV.", "The remaining notes are on the crystal's structure and ground state.", "In its magnetic order, a distortion strains the crystal by up to 0.3%, which is averaged out in the structure that is given."]}, "run_times": {"this_property": ["Our DFT code, r²SCAN single point with density of states (8 atoms, 486 k-points, 2,816-point k-mesh for the density of states, spin-polarised): 91 s on 16 vCPUs (Intel Xeon)."]}}